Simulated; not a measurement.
{"series": "β-hydride elimination, as the cover of the other sites changes (reaction: C₂H₅* → H* + C₂H₄(g); crystal: Si; face: (001)-2×1; other atom's group: H; at the two atoms of one dimer (Si–C₂H₅ and Si–H))", "what_changes": "the cover of the other sites", "about": "These values are gathered from the members' own records, and the series may have further members that aren't given here. A pair of members is compared in the methods that have both. The methods disagree on it if two put it in opposite orders, each by more than any stated margin, and it's otherwise too close to tell if one is within that margin. Signs are counted likewise. A percentage is null where the mean size is within the margin. Agreement between methods doesn't show that they're right.", "quantities": [{"quantity": "the barrier from the lowest earlier minimum on the surface to the saddle, in eV", "methods_and_checks": [{"for": ["H"], "about": "Plane-wave PAW DFT on slabs in the DFT code, with no zero-point terms. A learned potential proposed the structures, r²SCAN+rVV10 converged them, and any other method is a single point on those. Too few measurements were found to check this sort of step. Against 2 barriers to ethylene's leaving from ethyl groups on Si(001), with and without Ge, with zero-point terms added and the lowest of our mechanisms for each, r²SCAN+rVV10 was off by 0.06 eV on average (3% of their mean size), and too high in 1. On the same structures the error was 0.17 eV (9%) in HSE06-D3(BJ), 0.16 eV (8%) in rev-vdW-DF2, 0.59 eV (31%) in RPBE. Both references rest on desorption peaks with an assumed prefactor, and are uncertain by about 15%. RPBE has no dispersion term, so can put a state that dispersion binds, as it does a large adsorbed molecule, far too high. The methods' agreement is therefore also counted without it. A value “on a cluster” is a hybrid's on the slab, corrected to the named method on a cluster that is cut from it, and so isn't independent of that hybrid's."}, {"for": ["none"], "about": "Plane-wave PAW DFT on slabs in the DFT code, with no zero-point terms. A learned potential proposed the structures, r²SCAN+rVV10 converged them, and any other method is a single point on those. Too few measurements were found to check this sort of step. Against 2 barriers to ethylene's leaving from ethyl groups on Si(001), with and without Ge, with zero-point terms added and the lowest of our mechanisms for each, r²SCAN+rVV10 was off by 0.06 eV on average (3% of their mean size), and too high in 1. On the same structures the error was 0.17 eV (9%) in HSE06-D3(BJ), 0.16 eV (8%) in rev-vdW-DF2, 0.59 eV (31%) in RPBE. Both references rest on desorption peaks with an assumed prefactor, and are uncertain by about 15%. RPBE has no dispersion term, so can put a state that dispersion binds, as it does a large adsorbed molecule, far too high. The methods' agreement is therefore also counted without it."}], "members": [{"member": "H", "r²SCAN+rVV10": 3.53, "CCSD(T) on a cluster": 3.83, "HSE06-D3(BJ)": 3.64, "rev-vdW-DF2": 3.33, "RPBE": 3.36, "ωB97M-V": 3.78}, {"member": "none", "note": "Its own record lists a doubt.", "r²SCAN+rVV10": 1.85, "HSE06-D3(BJ)": 2.06, "rev-vdW-DF2": 1.74, "RPBE": 1.77}], "agreement": {"margin": 0.03, "all methods but CCSD(T) on a cluster and RPBE": {"on_each_member's_sign": {"agree": 2, "disagree": 0}, "on_each_pair's_order": {"agree": 1, "disagree": 0}}, "all methods": {"on_each_member's_sign": {"agree": 2, "disagree": 0}, "on_each_pair's_order": {"agree": 1, "disagree": 0}}, "HSE06-D3(BJ) against r²SCAN+rVV10": {"on_each_member's_sign": {"agree": 2, "disagree": 0}, "on_each_pair's_order": {"agree": 1, "disagree": 0}, "mean_difference": 0.16, "mean_absolute_difference_as_percent_of_the_mean_size": 5.9, "mean_absolute_difference_in_changes_between_members_as_percent_of_their_mean_size": 6.0}, "rev-vdW-DF2 against r²SCAN+rVV10": {"on_each_member's_sign": {"agree": 2, "disagree": 0}, "on_each_pair's_order": {"agree": 1, "disagree": 0}, "mean_difference": -0.155, "mean_absolute_difference_as_percent_of_the_mean_size": 5.8, "mean_absolute_difference_in_changes_between_members_as_percent_of_their_mean_size": 5.4}, "RPBE against r²SCAN+rVV10": {"on_each_member's_sign": {"agree": 2, "disagree": 0}, "on_each_pair's_order": {"agree": 1, "disagree": 0}, "mean_difference": -0.125, "mean_absolute_difference_as_percent_of_the_mean_size": 4.6, "mean_absolute_difference_in_changes_between_members_as_percent_of_their_mean_size": 5.4}}}, {"quantity": "the largest rise on the whole way from the reactants to the products, any desorption included, in eV", "methods_and_checks": [{"for": ["H"], "about": "Plane-wave PAW DFT on slabs in the DFT code, with no zero-point terms. A learned potential proposed the structures, r²SCAN+rVV10 converged them, and any other method is a single point on those. Too few measurements were found to check this sort of step. Against 2 barriers to ethylene's leaving from ethyl groups on Si(001), with and without Ge, with zero-point terms added and the lowest of our mechanisms for each, r²SCAN+rVV10 was off by 0.06 eV on average (3% of their mean size), and too high in 1. On the same structures the error was 0.17 eV (9%) in HSE06-D3(BJ), 0.16 eV (8%) in rev-vdW-DF2, 0.59 eV (31%) in RPBE. Both references rest on desorption peaks with an assumed prefactor, and are uncertain by about 15%. RPBE has no dispersion term, so can put a state that dispersion binds, as it does a large adsorbed molecule, far too high. The methods' agreement is therefore also counted without it. A value “on a cluster” is a hybrid's on the slab, corrected to the named method on a cluster that is cut from it, and so isn't independent of that hybrid's."}, {"for": ["none"], "about": "Plane-wave PAW DFT on slabs in the DFT code, with no zero-point terms. A learned potential proposed the structures, r²SCAN+rVV10 converged them, and any other method is a single point on those. Too few measurements were found to check this sort of step. Against 2 barriers to ethylene's leaving from ethyl groups on Si(001), with and without Ge, with zero-point terms added and the lowest of our mechanisms for each, r²SCAN+rVV10 was off by 0.06 eV on average (3% of their mean size), and too high in 1. On the same structures the error was 0.17 eV (9%) in HSE06-D3(BJ), 0.16 eV (8%) in rev-vdW-DF2, 0.59 eV (31%) in RPBE. Both references rest on desorption peaks with an assumed prefactor, and are uncertain by about 15%. RPBE has no dispersion term, so can put a state that dispersion binds, as it does a large adsorbed molecule, far too high. The methods' agreement is therefore also counted without it."}], "members": [{"member": "H", "r²SCAN+rVV10": 3.53, "CCSD(T) on a cluster": 3.83, "HSE06-D3(BJ)": 3.64, "rev-vdW-DF2": 3.33, "RPBE": 3.36, "ωB97M-V": 3.78}, {"member": "none", "note": "Its own record lists a doubt.", "r²SCAN+rVV10": 1.88, "HSE06-D3(BJ)": 2.06, "rev-vdW-DF2": 1.96, "RPBE": 1.77}], "agreement": {"margin": 0.03, "all methods but CCSD(T) on a cluster and RPBE": {"on_each_member's_sign": {"agree": 2, "disagree": 0}, "on_each_pair's_order": {"agree": 1, "disagree": 0}}, "all methods": {"on_each_member's_sign": {"agree": 2, "disagree": 0}, "on_each_pair's_order": {"agree": 1, "disagree": 0}}, "HSE06-D3(BJ) against r²SCAN+rVV10": {"on_each_member's_sign": {"agree": 2, "disagree": 0}, "on_each_pair's_order": {"agree": 1, "disagree": 0}, "mean_difference": 0.145, "mean_absolute_difference_as_percent_of_the_mean_size": 5.4, "mean_absolute_difference_in_changes_between_members_as_percent_of_their_mean_size": 4.2}, "rev-vdW-DF2 against r²SCAN+rVV10": {"on_each_member's_sign": {"agree": 2, "disagree": 0}, "on_each_pair's_order": {"agree": 1, "disagree": 0}, "mean_difference": -0.06, "mean_absolute_difference_as_percent_of_the_mean_size": 5.2, "mean_absolute_difference_in_changes_between_members_as_percent_of_their_mean_size": 17.0}, "RPBE against r²SCAN+rVV10": {"on_each_member's_sign": {"agree": 2, "disagree": 0}, "on_each_pair's_order": {"agree": 1, "disagree": 0}, "mean_difference": -0.14, "mean_absolute_difference_as_percent_of_the_mean_size": 5.2, "mean_absolute_difference_in_changes_between_members_as_percent_of_their_mean_size": 3.6}}}, {"quantity": "the reaction energy, in eV", "methods_and_checks": [{"for": ["H"], "about": "Plane-wave PAW DFT on slabs in the DFT code, with no zero-point terms. A learned potential proposed the structures, r²SCAN+rVV10 converged them, and any other method is a single point on those. Too few measurements were found to check this sort of step. Against 2 barriers to ethylene's leaving from ethyl groups on Si(001), with and without Ge, with zero-point terms added and the lowest of our mechanisms for each, r²SCAN+rVV10 was off by 0.06 eV on average (3% of their mean size), and too high in 1. On the same structures the error was 0.17 eV (9%) in HSE06-D3(BJ), 0.16 eV (8%) in rev-vdW-DF2, 0.59 eV (31%) in RPBE. Both references rest on desorption peaks with an assumed prefactor, and are uncertain by about 15%. RPBE has no dispersion term, so can put a state that dispersion binds, as it does a large adsorbed molecule, far too high. The methods' agreement is therefore also counted without it. A value “on a cluster” is a hybrid's on the slab, corrected to the named method on a cluster that is cut from it, and so isn't independent of that hybrid's."}, {"for": ["none"], "about": "Plane-wave PAW DFT on slabs in the DFT code, with no zero-point terms. A learned potential proposed the structures, r²SCAN+rVV10 converged them, and any other method is a single point on those. Too few measurements were found to check this sort of step. Against 2 barriers to ethylene's leaving from ethyl groups on Si(001), with and without Ge, with zero-point terms added and the lowest of our mechanisms for each, r²SCAN+rVV10 was off by 0.06 eV on average (3% of their mean size), and too high in 1. On the same structures the error was 0.17 eV (9%) in HSE06-D3(BJ), 0.16 eV (8%) in rev-vdW-DF2, 0.59 eV (31%) in RPBE. Both references rest on desorption peaks with an assumed prefactor, and are uncertain by about 15%. RPBE has no dispersion term, so can put a state that dispersion binds, as it does a large adsorbed molecule, far too high. The methods' agreement is therefore also counted without it."}], "members": [{"member": "H", "r²SCAN+rVV10": 1.66, "CCSD(T) on a cluster": 1.58, "HSE06-D3(BJ)": 1.77, "rev-vdW-DF2": 1.53, "RPBE": 1.03, "ωB97M-V": 1.64}, {"member": "none", "note": "Its own record lists a doubt.", "r²SCAN+rVV10": 1.73, "HSE06-D3(BJ)": 1.84, "rev-vdW-DF2": 1.6, "RPBE": 1.14}], "agreement": {"margin": 0.03, "all methods but CCSD(T) on a cluster and RPBE": {"on_each_member's_sign": {"agree": 2, "disagree": 0}, "on_each_pair's_order": {"agree": 1, "disagree": 0}}, "all methods": {"on_each_member's_sign": {"agree": 2, "disagree": 0}, "on_each_pair's_order": {"agree": 1, "disagree": 0}}, "HSE06-D3(BJ) against r²SCAN+rVV10": {"on_each_member's_sign": {"agree": 2, "disagree": 0}, "on_each_pair's_order": {"agree": 1, "disagree": 0}, "mean_difference": 0.11, "mean_absolute_difference_as_percent_of_the_mean_size": 6.5, "mean_absolute_difference_in_changes_between_members_as_percent_of_their_mean_size": 0.0}, "rev-vdW-DF2 against r²SCAN+rVV10": {"on_each_member's_sign": {"agree": 2, "disagree": 0}, "on_each_pair's_order": {"agree": 1, "disagree": 0}, "mean_difference": -0.13, "mean_absolute_difference_as_percent_of_the_mean_size": 7.7, "mean_absolute_difference_in_changes_between_members_as_percent_of_their_mean_size": 0.0}, "RPBE against r²SCAN+rVV10": {"on_each_member's_sign": {"agree": 2, "disagree": 0}, "on_each_pair's_order": {"agree": 1, "disagree": 0}, "mean_difference": -0.61, "mean_absolute_difference_as_percent_of_the_mean_size": 36.0, "mean_absolute_difference_in_changes_between_members_as_percent_of_their_mean_size": 57.1}}}]}